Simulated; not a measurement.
{"formula": "RhS2", "space_group": "Pa-3", "property": "magnetic ground state among collinear orders", "method": {"name": "r²SCAN", "program": "dft", "known_error": "On metals with no moment on V to Ni or in an f shell in our tests, it told rightly whether a magnet has a net moment or is an antiferromagnet in 4 of 7, gave moments to 7 of 18 that have no magnetic order, and made weak magnets' moments several times too large. Its competing phases and elements may have used one too. Put on one zero, their energies agreed within 0.13 meV per atom in nine of ten, but about one magnetic run in fifty ended in another state."}, "notes": ["The moments are spins alone, and a site's is that within a sphere whose radius is about 0.4 of its atom's shortest bond.", "A real form can lie above another if it is made at high pressure or temperature. DFT can also misrank two forms, as r²SCAN puts rutile above anatase, and hcp Co above bcc."], "caution": "Some of these results are doubtful; see the notes after them.", "values": {"magnetic_order": "antiferromagnetic", "kind_of_order_is_decided_in_this_method": false, "net_moment_μB_per_formula_unit": 0.0, "site_moments_μB": {"Rh": [0.35, -0.35], "S": [0.03, -0.03]}, "list_of_orders": [{"order": "the ground state's order (spins opposed in 1/3 of the Rh–Rh pairs at 4.06 Å)", "energy_meV_per_magnetic_atom": -1.8}, {"order": "no moments", "energy_meV_per_magnetic_atom": -0.6}, {"order": "parallel spins", "energy_meV_per_magnetic_atom": 0}]}, "structure": {"cell": {"a": 5.739}, "sites": [["Rh", "4a", 0, 0, 0], ["S", "8c", 0.3926, 0.3926, 0.3926]], "relaxed_in": "r²SCAN", "starting_structure": "a calculated one from the Materials Project"}, "ground_state": {"method": "r²SCAN", "program": "dft", "energy_above_hull_meV_per_atom": 91}, "notes_on_the_results": {"notes": ["By their coarse meshes of k-points, the list's energies can be several meV off.", "The crystal lies 91 meV per atom above another structure of this formula, one built by analogy with a form of IrS₂, in space group Pnma.", "The magnetic order is undecided, since the lowest states are too close to rank with confidence. One of them has a net moment of 0.5 μB per formula unit, and the values are for another. Spins are opposed in 1/3 of the Rh–Rh pairs at 4.06 Å and in 1/3 at 5.74 Å. The spins form (100) layers 2.9 Å apart, two up and two down. DFT often gives a metal weak moments that the real one lacks, so this one's may not be real.", "This is the lowest state found from eight collinear starts. The list's distances and energies, per Rh, are from rougher runs with fewer k-points, on the structure relaxed from parallel spins. With the two compared states relaxed and with the full k-points, this state lies 0.7 meV per Rh below parallel spins.", "In its magnetic order, a distortion strains the crystal by up to 0.3%, which is averaged out in the structure that is given.", "The ground state leaves out spin–orbit coupling, which is strong on Rh, and can change or remove the moments, and with them the order and any gap."]}}